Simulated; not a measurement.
{"formula": "Y3Ni6Ge2", "space_group": "Im-3m", "property": "plasma frequency and Fermi velocity", "method": {"name": "r²SCAN", "program": "The DFT code and BoltzTraP2 26.3.1", "known_error": "In our tests on 28 metals, its plasma frequencies missed the measured ones by 13% in the median and were mostly too high, most of all in the magnets Fe and FeSn, at 1.7 and 2.6 times the measured."}, "notes": ["BoltzTraP2 interpolated the bands from 2856 irreducible k-points. The sums over the Fermi surface are at 300 K, without spin–orbit coupling. The plasma frequency is Drude's, unscreened. All electrons are taken to have one mean free path λ, which isn't calculated. Correlations that make electrons heavier are left out."], "structure": {"cell": {"a": 8.81}, "sites": [["Y", "12e", 0.2882, 0, 0], ["Ni", "24h", 0, 0.3338, 0.3338], ["Ge", "8c", 0.25, 0.25, 0.25]], "relaxed_in": "r²SCAN", "starting_structure": "a calculated one from the Alexandria database"}, "values": {"plasma_frequency_eV": 1.34, "rms_fermi_velocity_1e5_m_per_s": 2.1, "resistivity_times_mean_free_path_1e-16_ohm_m2": 63.8}, "ground_state": {"method": "r²SCAN", "program": "dft", "energy_above_hull_meV_per_atom": 36, "magnetic_order": "none"}, "notes_on_the_results": {"notes": ["On their own k-mesh, these sums have 0.24 states per eV and atom at the Fermi level."]}, "run_times": {"this_property": ["r²SCAN single point with band energies, 10 runs (22 atoms, 5×5×5 k-mesh): from 32 s (bands at 16 k-points) to 5.4 min (bands at 320 k-points) on 4 vCPUs, summing to 25 min.", "r²SCAN single point with band energies (22 atoms, 5×5×5 k-mesh, bands at 413 k-points): 4 s on one H100 GPU.", "r²SCAN single point with band energies, 7 runs (22 atoms, 5×5×5 k-mesh): from 41 s (bands at 571 k-points) to 66 s (bands at 530 k-points) on 16 vCPUs, summing to 6.4 min.", "BoltzTraP2, band interpolation and Boltzmann transport, 7 runs (22 atoms): from 4 s (12 bands, 16 irreducible k-points) to 2.2 min (13 bands, 2,856 irreducible k-points) on 4 vCPUs (Intel Xeon), summing to 3.1 min.", "Together these used 3.6 vCPU-hours and 4 s of an H100."]}}